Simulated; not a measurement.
{"subject": "Diffusion of O as an interstitial, at charge 0, along the Σ3 (112)[1-10] symmetric tilt boundary of Si (diamond)", "series": ["Interstitials diffusing along the Σ3 (112)[1-10] symmetric tilt boundary of Si (diamond), in which the moving element or its charge changes", "Diffusion of O as an interstitial, at charge 0, along grain boundaries of Si (diamond), in which the boundary changes"], "method": "Plane-wave PAW r²SCAN, at a cutoff of 540 eV, with no spin–orbit coupling, zero-point energy, tunnelling or entropy. The periodic cell has 224 sites and one defect, 10.2 Å from its images. Its size is fixed, as are the atoms at its second boundary, 15.9 Å away. The perfect crystal's cell has 216 sites, and meshes that are about as dense. A learned potential proposed the defect's forms and the hops between them, some of several atoms at once, within about 4.5 Å of the boundary. An optimiser of ours then relaxed on r²SCAN's forces the forms that might be lowest, and the forms and saddles of the lowest routes, aiming at 0.03 eV/Å, on 3 k-points and with a Gaussian smearing of 0.01 eV. Those runs had no spin. For some lesser hop it found only a path that stays under the route's top, and no saddle. Hops in which atoms pass from site to site in a ring round the cell were left out. Each relaxed hop was traced from end to end, in steps that move no atom by more than about 0.7 Å, so a short one may have no points but its ends and its top. No frequencies were calculated. Each energy is a single point on 3 k-points, with a search for lower electronic states, extrapolated from a smearing of 0.01 eV. In the hybrids that search is the program's lighter one. The other methods are such single points on r²SCAN's deciding structures, on 3 k-points, scaled to their own volume of Si: HSE06 (510 eV, lengths × 0.999), DD-PBE0 (510 eV, lengths × 1.0024) and PBEsol (510 eV, lengths × 0.9978). Lengths, charges and moments are r²SCAN's. DD-PBE0 is a dielectric-dependent hybrid, whose share of exact exchange, 0.085, is one over r²SCAN's electronic permittivity of the host. Levels are means over the k-points, counted from the perfect crystal's valence edge. One with little share near the defect is the host's. A route is a chain of hops that carries O on without end, at least partly along the named direction, and its migration barrier is its highest point over that defect's lowest form. Each migration barrier counts from the lowest state in its own cell, so where the boundary binds the mover it can have a higher one than the crystal and still carry more.", "known_errors": "In random cases with a gap, a second search, twice as hard and on another potential, changed the easiest direction's value by 0.14 eV on average (10% of the mean value), and by over 0.1 eV in 2 of 12, and the other direction's by 0.05 eV on average (3% of the mean value), and by over 0.1 eV in 1 of 10. In tests, mostly of metals' grain boundaries, a new search in a cell of about twice the area changed the easiest direction's value by 0.15 eV on average (8% of the mean value), and by over 0.1 eV in 7 of 12, and the other direction's by 0.13 eV on average (6% of the mean value), and by over 0.1 eV in 3 of 11. One ordered boundary or interface at 0 K isn't a real one, which is more disordered and has many routes.", "lab_check": "Too few measurements could be compared to pass or fail our migration barriers in semiconductors. The mean error of r²SCAN was 1.39 eV for 5 activation energies of guests in polycrystalline Si, two of them of one guest (51% of their size, with 4 of ours too low). A dopant's measured one includes the cost of forming the defect that carries it, which a migration barrier doesn't. Counted instead from the dopant on its site, as we did only afterwards, As's two values are 30 and 33% too low.", "clean_boundary": {"method": "r²SCAN", "crystal": "diamond", "sigma": 3, "disorientation_deg": 60.0, "energy_J_m2": 0.426, "excess_volume_A": 0.39, "work_of_separation_J_m2": 2.94, "roomiest_hole_radius_A": 3.09, "roomiest_hole_radius_in_the_bulk_A": 2.36, "repeat_in_coincidence_cells": 2, "found_by": "A search of 14,208 trials on interatomic potentials, ranked by the learned PET-MAD, varied the grains' slide, the boundary's number of atoms and its repeat, at the crystal's composition. r²SCAN relaxed the lowest candidates, and this is the lowest of those that ended soundly, or the simplest that ties with it.", "potential's_drop_across_each_grain_of_this_cell_V": 0.13}, "gap_of_the_perfect_crystal_eV": {"r²SCAN": 0.77, "HSE06": 1.14, "DD-PBE0": 0.99, "PBEsol": 0.47}, "in_the_perfect_crystal": [{"defect": "O as an interstitial", "searched": {"PET-MAD": {"starts": 53, "forms": 3, "paths": 17}, "r²SCAN": {"forms": 1, "further_tops_looked_at": 1}}, "forms": [{"form": "A", "O": {"neighbours_A": {"Si": [1.61, 1.61]}, "next_atom_beyond_those_A": 3.01, "Voronoi_volume_A3": 18.9, "Bader_charge_e": -1.73}, "levels": {"r²SCAN": {"highest_filled": {"eV": -0.15, "share_near_the_defect": 0.03}, "lowest_empty": {"eV": 0.96, "share_near_the_defect": 0.04}}, "HSE06": {"highest_filled": {"eV": -0.15, "share_near_the_defect": 0.03}, "lowest_empty": {"eV": 1.33, "share_near_the_defect": 0.04}}}, "over_the_lowest_form_eV": {"r²SCAN": 0.0}}], "main_hops": [], "lowest_route_in_any_direction": "None was finished."}], "at_the_boundary": [{"defect": "O as an interstitial", "searched": {"PET-MAD": {"starts": 242, "forms": 101, "paths": 397}, "r²SCAN": {"forms": 44, "paths": 28, "further_tops_looked_at": 59}}, "forms": [{"form": "A", "O": {"height_A": 2.86, "neighbours_A": {"Si": [1.64, 1.65]}, "next_atom_beyond_those_A": 3.07, "Voronoi_volume_A3": 22.4}, "levels": {"r²SCAN": {"highest_filled": {"eV": -0.39, "share_near_the_defect": 0.01}, "lowest_empty": {"eV": 1.09, "share_near_the_defect": 0.02}}, "HSE06": {"highest_filled": {"eV": -0.39, "share_near_the_defect": 0.01}, "lowest_empty": {"eV": 1.45, "share_near_the_defect": 0.02}}}, "over_the_lowest_form_eV": {"r²SCAN": 0.0}}, {"form": "B", "O": {"height_A": 2.83, "neighbours_A": {"Si": [1.64, 1.65]}, "next_atom_beyond_those_A": 3.07, "Voronoi_volume_A3": 22.4}, "levels": {"r²SCAN": {"highest_filled": {"eV": -0.39, "share_near_the_defect": 0.01}, "lowest_empty": {"eV": 1.07, "share_near_the_defect": 0.03}}, "HSE06": {"highest_filled": {"eV": -0.39, "share_near_the_defect": 0.01}, "lowest_empty": {"eV": 1.44, "share_near_the_defect": 0.03}}}, "over_the_lowest_form_eV": {"r²SCAN": 0.06}}, {"form": "C", "O": {"height_A": 1.24, "neighbours_A": {"Si": [1.64, 1.64]}, "next_atom_beyond_those_A": 3.05, "Voronoi_volume_A3": 23.6}, "levels": {"r²SCAN": {"highest_filled": {"eV": -0.38, "share_near_the_defect": 0.01}, "lowest_empty": {"eV": 1.07, "share_near_the_defect": 0.02}}}, "over_the_lowest_form_eV": {"r²SCAN": 0.12}}, {"form": "D", "O": {"height_A": 1.23, "neighbours_A": {"Si": [1.64, 1.64]}, "next_atom_beyond_those_A": 3.05, "Voronoi_volume_A3": 23.5}, "levels": {"r²SCAN": {"highest_filled": {"eV": -0.38, "share_near_the_defect": 0.01}, "lowest_empty": {"eV": 1.08, "share_near_the_defect": 0.02}}}, "over_the_lowest_form_eV": {"r²SCAN": 0.16}}, {"form": "E", "O": {"height_A": 2.01, "neighbours_A": {"Si": [1.63, 1.63]}, "next_atom_beyond_those_A": 2.99, "Voronoi_volume_A3": 17.7}, "levels": {"r²SCAN": {"highest_filled": {"eV": -0.37, "share_near_the_defect": 0.05}, "lowest_empty": {"eV": 1.09, "share_near_the_defect": 0.03}}}, "over_the_lowest_form_eV": {"r²SCAN": 0.18}}, {"form": "F", "O": {"height_A": 0.75, "neighbours_A": {"Si": [1.64, 1.65]}, "next_atom_beyond_those_A": 3.04, "Voronoi_volume_A3": 22.8}, "levels": {"r²SCAN": {"highest_filled": {"eV": -0.39, "share_near_the_defect": 0.02}, "lowest_empty": {"eV": 1.07, "share_near_the_defect": 0.03}}}, "over_the_lowest_form_eV": {"r²SCAN": 0.2}}, {"form": "G", "O": {"height_A": 0.17, "neighbours_A": {"Si": [1.63, 1.63]}, "next_atom_beyond_those_A": 2.99, "Voronoi_volume_A3": 25.1}, "levels": {"r²SCAN": {"highest_filled": {"eV": -0.39, "share_near_the_defect": 0.01}, "lowest_empty": {"eV": 1.08, "share_near_the_defect": 0.01}}}, "over_the_lowest_form_eV": {"r²SCAN": 0.23}}, {"form": "H", "O": {"height_A": 1.64, "neighbours_A": {"Si": [1.62, 1.62]}, "next_atom_beyond_those_A": 3.06, "Voronoi_volume_A3": 19.7}, "levels": {"r²SCAN": {"highest_filled": {"eV": -0.38, "share_near_the_defect": 0.03}, "lowest_empty": {"eV": 1.08, "share_near_the_defect": 0.04}}}, "over_the_lowest_form_eV": {"r²SCAN": 0.31}}, {"form": "I", "O": {"height_A": 1.37, "neighbours_A": {"Si": [1.64, 1.64]}, "next_atom_beyond_those_A": 3.04, "Voronoi_volume_A3": 22.8}, "levels": {"r²SCAN": {"highest_filled": {"eV": -0.39, "share_near_the_defect": 0.02}, "lowest_empty": {"eV": 1.08, "share_near_the_defect": 0.02}}}, "over_the_lowest_form_eV": {"r²SCAN": 0.34}}, {"form": "J", "O": {"height_A": 2.59, "neighbours_A": {"Si": [1.64, 1.64]}, "next_atom_beyond_those_A": 2.99, "Voronoi_volume_A3": 21.3}, "levels": {"r²SCAN": {"highest_filled": {"eV": -0.39, "share_near_the_defect": 0.02}, "lowest_empty": {"eV": 1.09, "share_near_the_defect": 0.03}}}, "over_the_lowest_form_eV": {"r²SCAN": 0.39}}, {"form": "K", "O": {"height_A": 1.68, "neighbours_A": {"Si": [1.63, 1.64]}, "next_atom_beyond_those_A": 2.89, "Voronoi_volume_A3": 22.6}, "levels": {"r²SCAN": {"highest_filled": {"eV": -0.38, "share_near_the_defect": 0.01}, "lowest_empty": {"eV": 1.07, "share_near_the_defect": 0.03}}}, "over_the_lowest_form_eV": {"r²SCAN": 0.41}}, {"form": "L", "O": {"height_A": 0.65, "neighbours_A": {"Si": [1.63, 1.63]}, "next_atom_beyond_those_A": 3.04, "Voronoi_volume_A3": 21.7}, "levels": {"r²SCAN": {"highest_filled": {"eV": -0.39, "share_near_the_defect": 0.02}, "lowest_empty": {"eV": 1.07, "share_near_the_defect": 0.02}}}, "over_the_lowest_form_eV": {"r²SCAN": 0.51}}, {"form": "M", "O": {"height_A": 3.22, "neighbours_A": {"Si": [1.62, 1.62]}, "next_atom_beyond_those_A": 2.86, "Voronoi_volume_A3": 18.6}, "levels": {"r²SCAN": {"highest_filled": {"eV": -0.39, "share_near_the_defect": 0.01}, "lowest_empty": {"eV": 1.07, "share_near_the_defect": 0.04}}}, "over_the_lowest_form_eV": {"r²SCAN": 0.78}}, {"form": "N", "O": {"height_A": 0.38, "neighbours_A": {"Si": [1.63, 1.63]}, "next_atom_beyond_those_A": 2.78, "Voronoi_volume_A3": 17.6}, "levels": {"r²SCAN": {"highest_filled": {"eV": -0.39, "share_near_the_defect": 0.02}, "lowest_empty": {"eV": 1.08, "share_near_the_defect": 0.04}}}, "over_the_lowest_form_eV": {"r²SCAN": 0.78}}, {"form": "O", "O": {"height_A": 3.34, "neighbours_A": {"Si": [1.64, 1.64]}, "next_atom_beyond_those_A": 2.81, "Voronoi_volume_A3": 16.1}, "levels": {"r²SCAN": {"highest_filled": {"eV": -0.39, "share_near_the_defect": 0.04}, "lowest_empty": {"eV": 1.08, "share_near_the_defect": 0.03}}}, "over_the_lowest_form_eV": {"r²SCAN": 0.98}}, {"form": "P", "O": {"height_A": 0.42, "neighbours_A": {"Si": [1.62, 1.62]}, "next_atom_beyond_those_A": 2.96, "Voronoi_volume_A3": 21.5}, "levels": {"r²SCAN": {"highest_filled": {"eV": -0.36, "share_near_the_defect": 0.06}, "lowest_empty": {"eV": 1.07, "share_near_the_defect": 0.05}}}, "over_the_lowest_form_eV": {"r²SCAN": 0.98}}], "main_hops": [{"hop": 1, "between_forms": ["E", "C"], "atoms_that_move_A": [["O", 2.29]], "O_at_the_top": {"height_A": 1.32, "neighbours_A": {"Si": [1.71, 1.71]}, "next_atom_beyond_those_A": 2.7, "Voronoi_volume_A3": 19.1, "moment_muB": 0.03}, "levels": {"r²SCAN": {"highest_filled": {"eV": 0.05, "share_near_the_defect": 0.6}, "lowest_empty": {"eV": 0.41, "share_near_the_defect": 0.57}}}, "top_over_its_two_ends_eV": {"r²SCAN": [2.51, 2.57]}, "top_over_the_lowest_form_eV": {"r²SCAN": 2.69}}, {"hop": 2, "between_forms": ["E", "D"], "atoms_that_move_A": [["O", 2.29]], "O_at_the_top": {"height_A": 1.32, "neighbours_A": {"Si": [1.71, 1.72]}, "next_atom_beyond_those_A": 2.62, "Voronoi_volume_A3": 18.8, "moment_muB": 0.03}, "levels": {"r²SCAN": {"highest_filled": {"eV": 0.08, "share_near_the_defect": 0.61}, "lowest_empty": {"eV": 0.47, "share_near_the_defect": 0.58}}}, "top": "A saddle that converged only to 0.24 eV/Å.", "top_over_its_two_ends_eV": {"r²SCAN": [2.58, 2.59]}, "top_over_the_lowest_form_eV": {"r²SCAN": 2.76}}, {"hop": 3, "between_forms": ["O", "J"], "atoms_that_move_A": [["O", 2.1]], "O_at_the_top": {"height_A": 3.22, "neighbours_A": {"Si": [1.75, 1.8, 1.9]}, "next_atom_beyond_those_A": 3.06, "Voronoi_volume_A3": 14.4}, "levels": {"r²SCAN": {"highest_filled": {"eV": -0.01, "share_near_the_defect": 0.61}, "lowest_empty": {"eV": 0.88, "share_near_the_defect": 0.46}}}, "top_over_its_two_ends_eV": {"r²SCAN": [1.81, 2.4]}, "top_over_the_lowest_form_eV": {"r²SCAN": 2.79}}, {"hop": 4, "between_forms": ["K", "C"], "atoms_that_move_A": [["O", 1.89]], "O_at_the_top": {"height_A": 1.18, "neighbours_A": {"Si": [1.8, 1.8, 1.9]}, "next_atom_beyond_those_A": 3.17, "Voronoi_volume_A3": 20.5, "moment_muB": 0.01}, "levels": {"r²SCAN": {"highest_filled": {"eV": 0.33, "share_near_the_defect": 0.57}, "lowest_empty": {"eV": 0.77, "share_near_the_defect": 0.53}}, "HSE06": {"highest_filled": {"eV": 0.48, "share_near_the_defect": 0.58}, "lowest_empty": {"eV": 1.13, "share_near_the_defect": 0.54}}}, "top_over_its_two_ends_eV": {"r²SCAN": [2.55, 2.84]}, "top_over_the_lowest_form_eV": {"r²SCAN": 2.96}}, {"hop": 5, "between_forms": ["P", "I"], "atoms_that_move_A": [["O", 1.63]], "O_at_the_top": {"height_A": 0.88, "neighbours_A": {"Si": [1.76, 1.77, 1.94]}, "next_atom_beyond_those_A": 3.13, "Voronoi_volume_A3": 19.1}, "levels": {"r²SCAN": {"highest_filled": {"eV": 0.22, "share_near_the_defect": 0.54}, "lowest_empty": {"eV": 0.81, "share_near_the_defect": 0.48}}}, "top_over_its_two_ends_eV": {"r²SCAN": [2.03, 2.67]}, "top_over_the_lowest_form_eV": {"r²SCAN": 3.01}}, {"hop": 6, "between_forms": ["H", "M"], "atoms_that_move_A": [["O", 1.82]], "O_at_the_top": {"height_A": 2.0, "neighbours_A": {"Si": [1.76, 1.77, 1.94]}, "next_atom_beyond_those_A": 2.96, "Voronoi_volume_A3": 15.8, "moment_muB": 0.01}, "levels": {"r²SCAN": {"highest_filled": {"eV": 0.23, "share_near_the_defect": 0.56}, "lowest_empty": {"eV": 0.71, "share_near_the_defect": 0.54}}}, "top_over_its_two_ends_eV": {"r²SCAN": [2.76, 2.29]}, "top_over_the_lowest_form_eV": {"r²SCAN": 3.07}}, {"hop": 7, "between_forms": ["N", "F"], "atoms_that_move_A": [["O", 2.44]], "O_at_the_top": {"height_A": 0.95, "neighbours_A": {"Si": [1.74, 1.78, 1.87]}, "next_atom_beyond_those_A": 3.11, "Voronoi_volume_A3": 14.2, "moment_muB": 0.01}, "levels": {"r²SCAN": {"highest_filled": {"eV": 0.37, "share_near_the_defect": 0.61}, "lowest_empty": {"eV": 0.93, "share_near_the_defect": 0.42}}}, "top_over_its_two_ends_eV": {"r²SCAN": [2.33, 2.91]}, "top_over_the_lowest_form_eV": {"r²SCAN": 3.12}}, {"hop": 8, "between_forms": ["G", "L"], "atoms_that_move_A": [["O", 2.07]], "O_at_the_top": {"height_A": 0.63, "neighbours_A": {"Si": [1.79, 1.8, 1.91]}, "next_atom_beyond_those_A": 3.22, "Voronoi_volume_A3": 18.3, "moment_muB": -0.0}, "levels": {"r²SCAN": {"highest_filled": {"eV": 0.04, "share_near_the_defect": 0.55}, "lowest_empty": {"eV": 0.58, "share_near_the_defect": 0.55}}, "HSE06": {"highest_filled": {"eV": 0.13, "share_near_the_defect": 0.56}, "lowest_empty": {"eV": 0.92, "share_near_the_defect": 0.56}}}, "top_over_its_two_ends_eV": {"r²SCAN": [2.98, 2.71]}, "top_over_the_lowest_form_eV": {"r²SCAN": 3.22}}], "lowest_route_along_[1-10]": {"hops_in_a_repeat": 9, "repeat_A": {"[1-10]": 7.7, "[11-1]": 0.0}, "highest_hop": 4, "migration_barrier_eV": {"r²SCAN": 2.96, "HSE06": 3.01, "DD-PBE0": 2.81, "PBEsol": 2.48}}, "lowest_route_along_[11-1]": {"hops_in_a_repeat": 11, "repeat_A": {"[1-10]": 3.85, "[11-1]": 9.43}, "highest_hop": 8, "migration_barrier_eV": {"r²SCAN": 3.22, "HSE06": 3.37, "DD-PBE0": 3.13, "PBEsol": 2.81}}}], "result": {"along [1-10]": {"migration_barrier_eV": {"r²SCAN": 2.96, "HSE06": 3.01, "DD-PBE0": 2.81, "PBEsol": 2.48}}, "along [11-1]": {"migration_barrier_eV": {"r²SCAN": 3.22, "HSE06": 3.37, "DD-PBE0": 3.13, "PBEsol": 2.81}}, "segregation_energy_eV_negative_if_bound": {"r²SCAN": -0.77, "HSE06": -0.79, "DD-PBE0": -0.76, "PBEsol": -0.7}, "easiest_top_over_the_lowest_state_in_the_perfect_crystal_eV": {"r²SCAN": 2.19, "HSE06": 2.22, "DD-PBE0": 2.06, "PBEsol": 1.78}, "log10_rates": {"about": "The common logarithm of (kT/h) exp(−E/kT), per second, with that migration barrier as E. The prefactor is assumed, and entropies and correlation are left out, so it may be off by a few powers of ten. It's for a defect that is already there.", "at_400_C": {"easiest direction": {"r²SCAN": -9.0, "HSE06": -9.4, "DD-PBE0": -7.9, "PBEsol": -5.4, "spread": 4.0}}, "at_1000_C": {"easiest direction": {"r²SCAN": 1.7, "HSE06": 1.5, "DD-PBE0": 2.3, "PBEsol": 3.6, "spread": 2.1}}}}, "structures": {"of": "O as an interstitial, at the boundary, relaxed in r²SCAN", "cell_A": [[11.549, 9.4297, 0.0], [-3.8497, 9.4297, 0.0], [0.0, 0.0, 31.8957]], "boundary_at_z_A": 15.95, "symbols": "Si Si Si Si Si Si Si Si Si Si Si Si Si Si Si Si Si Si Si Si Si Si Si Si Si Si Si Si Si Si Si Si Si Si Si Si Si Si Si Si Si Si Si Si Si Si Si Si Si Si Si Si Si Si Si Si Si Si Si Si Si Si Si Si Si Si Si Si Si Si Si Si Si Si Si Si Si Si Si Si Si Si Si Si Si Si Si Si Si Si Si Si Si Si Si Si Si Si Si Si Si Si Si Si Si Si Si Si Si Si Si Si Si Si Si Si Si Si Si Si Si Si Si Si Si Si Si Si Si Si Si Si Si Si Si Si Si Si Si Si Si Si Si Si Si Si Si Si Si Si Si Si Si Si Si Si Si Si Si Si Si Si Si Si Si Si Si Si Si Si Si Si Si Si Si Si Si Si Si Si Si Si Si Si Si Si Si Si Si Si Si Si Si Si Si Si Si Si Si Si Si Si Si Si Si Si Si Si Si Si Si Si Si Si Si Si Si Si Si Si Si Si Si Si O", "lowest_form_A": [[4.71, 0.81, 0.08], [1.07, 0.82, 0.08], [6.74, 2.03, 0.44], [2.89, 2.27, 0.5], [4.88, 6.32, 1.68], [8.6, 6.32, 1.68], [5.51, 8.61, 1.72], [7.97, 8.61, 1.73], [6.74, 3.99, 31.01], [2.89, 4.15, 31.02], [4.86, 5.39, 31.42], [8.62, 5.39, 31.42], [8.56, 10.24, 0.08], [4.92, 10.25, 0.08], [10.59, 11.46, 0.44], [6.74, 11.7, 0.5], [8.73, 15.75, 1.68], [12.44, 15.75, 1.68], [9.36, 18.04, 1.72], [11.82, 18.04, 1.73], [10.59, 13.42, 31.01], [6.74, 13.58, 31.02], [8.71, 14.82, 31.42], [12.47, 14.82, 31.42], [6.73, 2.99, 2.67], [2.89, 3.17, 2.69], [2.89, 5.57, 2.72], [6.74, 5.37, 2.77], [0.98, 2.33, 3.81], [4.78, 2.33, 3.82], [4.88, 9.4, 3.86], [8.58, 9.41, 3.88], [10.59, 8.63, 4.9], [2.88, 6.26, 4.96], [6.73, 6.22, 4.99], [6.72, 8.59, 5.07], [8.66, 3.11, 6.02], [4.8, 3.1, 6.03], [8.67, 5.47, 6.08], [4.79, 5.45, 6.08], [6.74, 2.3, 7.1], [2.87, 2.32, 7.14], [10.6, 9.41, 7.16], [6.71, 9.39, 7.26], [8.68, 8.6, 8.28], [8.67, 6.25, 8.29], [4.79, 6.23, 8.3], [4.75, 8.58, 8.3], [6.75, 3.07, 9.3], [2.87, 3.12, 9.34], [6.74, 5.42, 9.35], [2.87, 5.48, 9.45], [4.81, 2.31, 10.36], [0.96, 2.28, 10.42], [8.67, 9.4, 10.48], [4.74, 9.35, 10.53], [6.76, 6.18, 11.56], [2.86, 6.3, 11.68], [6.72, 8.51, 11.47], [10.48, 8.67, 11.81], [4.82, 3.2, 12.49], [8.68, 3.0, 12.62], [4.82, 5.52, 12.69], [8.66, 5.36, 12.72], [2.98, 2.45, 13.73], [6.67, 2.45, 13.73], [3.59, 0.16, 13.92], [6.06, 0.16, 13.92], [4.84, 5.48, 15.05], [8.65, 5.34, 15.07], [6.7, 4.06, 15.48], [2.96, 4.07, 15.48], [6.87, 8.68, 16.23], [10.51, 8.65, 16.08], [4.83, 7.43, 16.41], [8.68, 7.2, 16.49], [6.69, 3.15, 17.64], [2.98, 3.15, 17.63], [6.06, 0.85, 17.68], [3.61, 0.85, 17.69], [4.84, 6.47, 18.64], [8.69, 6.28, 18.67], [8.68, 3.88, 18.71], [4.84, 4.09, 18.74], [10.59, 7.12, 19.79], [6.79, 7.13, 19.79], [6.68, 0.05, 19.82], [3.0, 0.06, 19.85], [0.98, 0.82, 20.88], [8.68, 3.18, 20.95], [4.84, 3.23, 20.95], [4.85, 0.86, 21.04], [2.9, 6.34, 21.98], [6.76, 6.34, 22.01], [2.9, 3.98, 22.05], [6.76, 3.99, 22.07], [4.82, 7.11, 23.09], [8.69, 7.13, 23.1], [0.96, 0.04, 23.14], [4.85, 0.06, 23.24], [2.88, 0.84, 24.26], [2.9, 3.19, 24.27], [6.76, 3.2, 24.29], [6.77, 0.85, 24.36], [4.81, 6.32, 25.3], [8.69, 6.32, 25.3], [4.82, 3.95, 25.4], [8.69, 3.96, 25.42], [6.75, 7.13, 26.32], [10.6, 7.17, 26.37], [2.88, 0.04, 26.46], [6.76, 0.07, 26.62], [4.79, 3.14, 27.64], [8.7, 3.14, 27.65], [4.75, 0.78, 27.72], [1.05, 0.78, 27.74], [6.74, 6.24, 28.44], [2.9, 6.43, 28.55], [6.74, 3.92, 28.66], [2.9, 4.07, 28.68], [8.59, 7.0, 29.67], [4.9, 7.0, 29.67], [7.98, 9.29, 29.87], [5.52, 9.29, 29.88], [10.58, 12.42, 2.67], [6.74, 12.61, 2.69], [6.74, 15.0, 2.73], [10.58, 14.8, 2.78], [4.84, 11.76, 3.81], [8.64, 11.76, 3.83], [8.74, 18.84, 3.86], [12.42, 18.83, 3.88], [14.43, 18.05, 4.86], [6.74, 15.7, 4.97], [10.58, 15.65, 4.99], [10.56, 18.02, 5.08], [12.51, 12.54, 6.03], [8.65, 12.54, 6.04], [12.51, 14.9, 6.09], [8.65, 14.9, 6.11], [10.59, 11.77, 7.14], [6.72, 11.75, 7.14], [14.42, 18.81, 7.11], [10.55, 18.82, 7.29], [12.52, 18.03, 8.29], [12.51, 15.68, 8.31], [8.65, 15.68, 8.34], [8.62, 18.03, 8.41], [10.59, 12.56, 9.35], [6.72, 12.56, 9.34], [10.59, 14.93, 9.45], [6.72, 14.92, 9.46], [8.65, 11.75, 10.38], [4.82, 11.69, 10.42], [12.51, 18.83, 10.5], [8.63, 18.8, 10.68], [10.62, 15.74, 11.69], [6.7, 15.74, 11.7], [10.65, 18.1, 11.76], [14.36, 18.09, 11.76], [8.67, 12.64, 12.52], [12.52, 12.46, 12.61], [8.67, 14.97, 12.72], [12.52, 14.82, 12.74], [6.83, 11.95, 13.8], [10.53, 11.9, 13.74], [7.47, 9.72, 14.23], [9.92, 9.62, 13.99], [8.68, 14.92, 15.08], [12.53, 14.74, 15.08], [10.55, 13.5, 15.49], [6.79, 13.56, 15.51], [10.72, 18.08, 16.05], [14.35, 18.07, 16.04], [8.69, 16.87, 16.42], [12.53, 16.62, 16.45], [10.54, 12.58, 17.64], [6.82, 12.6, 17.65], [9.91, 10.29, 17.72], [7.46, 10.32, 17.8], [8.69, 15.9, 18.64], [12.53, 15.71, 18.65], [12.54, 13.32, 18.7], [8.69, 13.53, 18.75], [14.43, 16.56, 19.78], [10.64, 16.56, 19.79], [10.54, 9.48, 19.85], [6.85, 9.49, 19.92], [4.82, 10.25, 20.89], [12.53, 12.61, 20.94], [8.69, 12.66, 20.96], [8.71, 10.3, 21.09], [6.76, 15.76, 21.99], [10.61, 15.77, 22.0], [6.75, 13.41, 22.06], [10.62, 13.42, 22.07], [8.67, 16.54, 23.09], [12.54, 16.56, 23.1], [4.8, 9.47, 23.15], [8.71, 9.49, 23.27], [6.73, 10.27, 24.26], [6.75, 12.62, 24.27], [10.61, 12.63, 24.29], [10.64, 10.28, 24.37], [8.66, 15.75, 25.3], [12.54, 15.75, 25.3], [8.67, 13.38, 25.4], [12.54, 13.39, 25.41], [10.6, 16.56, 26.32], [14.45, 16.6, 26.37], [6.73, 9.47, 26.46], [10.61, 9.5, 26.62], [8.64, 12.57, 27.64], [12.55, 12.57, 27.65], [8.6, 10.21, 27.71], [4.89, 10.21, 27.74], [10.6, 15.67, 28.45], [6.75, 15.86, 28.55], [10.6, 13.35, 28.66], [6.75, 13.5, 28.68], [12.44, 16.43, 29.67], [8.75, 16.43, 29.67], [11.83, 18.72, 29.87], [9.37, 18.72, 29.88], [6.68, 8.85, 13.08]], "top_of_the_easiest_route_A": [[4.71, 0.81, 0.08], [1.07, 0.82, 0.08], [6.74, 2.03, 0.44], [2.89, 2.27, 0.5], [4.88, 6.32, 1.68], [8.6, 6.32, 1.68], [5.51, 8.61, 1.72], [7.97, 8.61, 1.73], [6.74, 3.99, 31.01], [2.89, 4.15, 31.02], [4.86, 5.39, 31.42], [8.62, 5.39, 31.42], [8.56, 10.24, 0.08], [4.92, 10.25, 0.08], [10.59, 11.46, 0.44], [6.74, 11.7, 0.5], [8.73, 15.75, 1.68], [12.44, 15.75, 1.68], [9.36, 18.04, 1.72], [11.82, 18.04, 1.73], [10.59, 13.42, 31.01], [6.74, 13.58, 31.02], [8.71, 14.82, 31.42], [12.47, 14.82, 31.42], [6.74, 2.99, 2.67], [2.89, 3.17, 2.69], [2.89, 5.57, 2.73], [6.74, 5.37, 2.77], [0.99, 2.32, 3.81], [4.79, 2.32, 3.83], [4.9, 9.4, 3.86], [8.58, 9.39, 3.88], [10.59, 8.61, 4.89], [2.89, 6.26, 4.97], [6.73, 6.21, 4.99], [6.73, 8.58, 5.08], [8.66, 3.1, 6.04], [4.81, 3.1, 6.05], [8.67, 5.45, 6.09], [4.8, 5.45, 6.1], [6.74, 2.32, 7.16], [2.88, 2.29, 7.15], [10.6, 9.37, 7.15], [6.72, 9.38, 7.28], [8.69, 8.59, 8.3], [8.66, 6.24, 8.32], [4.81, 6.22, 8.33], [4.8, 8.58, 8.38], [6.73, 3.1, 9.38], [2.88, 3.08, 9.36], [6.74, 5.47, 9.46], [2.88, 5.45, 9.45], [4.8, 2.25, 10.42], [0.98, 2.24, 10.44], [8.67, 9.38, 10.51], [4.82, 9.35, 10.64], [6.74, 6.26, 11.7], [2.87, 6.24, 11.69], [6.8, 8.63, 11.76], [10.52, 8.66, 11.78], [4.78, 3.05, 12.6], [8.68, 3.04, 12.6], [4.8, 5.42, 12.73], [8.66, 5.38, 12.73], [2.92, 2.29, 13.89], [6.71, 2.45, 13.75], [3.93, -0.21, 13.54], [6.2, 0.14, 13.88], [4.79, 5.43, 15.08], [8.65, 5.32, 15.07], [6.69, 4.07, 15.49], [2.89, 4.06, 15.53], [6.82, 8.65, 16.04], [10.44, 8.66, 16.04], [4.79, 7.41, 16.41], [8.63, 7.2, 16.45], [6.67, 3.17, 17.64], [2.94, 3.22, 17.71], [6.04, 0.87, 17.69], [3.58, 0.94, 17.84], [4.81, 6.5, 18.64], [8.65, 6.3, 18.65], [8.66, 3.9, 18.7], [4.83, 4.13, 18.76], [10.55, 7.15, 19.76], [6.76, 7.15, 19.79], [6.66, 0.07, 19.83], [2.96, 0.08, 19.93], [0.93, 0.86, 20.88], [8.65, 3.2, 20.94], [4.82, 3.26, 20.97], [4.84, 0.89, 21.08], [2.87, 6.36, 21.96], [6.74, 6.36, 22.0], [2.87, 4.01, 22.05], [6.75, 4.01, 22.07], [4.79, 7.13, 23.08], [8.67, 7.15, 23.09], [0.93, 0.07, 23.14], [4.84, 0.07, 23.27], [2.86, 0.86, 24.26], [2.87, 3.21, 24.26], [6.74, 3.22, 24.29], [6.76, 0.87, 24.37], [4.79, 6.33, 25.28], [8.68, 6.34, 25.29], [4.8, 3.96, 25.4], [8.67, 3.97, 25.41], [6.73, 7.14, 26.31], [10.58, 7.19, 26.37], [2.87, 0.06, 26.46], [6.75, 0.08, 26.62], [4.78, 3.15, 27.64], [8.69, 3.15, 27.65], [4.73, 0.79, 27.71], [1.03, 0.79, 27.74], [6.73, 6.25, 28.44], [2.89, 6.44, 28.55], [6.73, 3.93, 28.66], [2.89, 4.08, 28.68], [8.58, 7.0, 29.67], [4.89, 7.0, 29.67], [7.97, 9.29, 29.87], [5.51, 9.29, 29.88], [10.59, 12.41, 2.67], [6.74, 12.6, 2.7], [6.74, 15.0, 2.73], [10.59, 14.8, 2.77], [4.84, 11.76, 3.82], [8.64, 11.75, 3.82], [8.74, 18.82, 3.86], [12.43, 18.83, 3.88], [14.45, 18.05, 4.89], [6.74, 15.68, 4.97], [10.59, 15.63, 4.99], [10.58, 18.0, 5.08], [12.52, 12.52, 6.03], [8.66, 12.52, 6.04], [12.53, 14.87, 6.08], [8.65, 14.87, 6.09], [10.6, 11.72, 7.12], [6.73, 11.74, 7.14], [14.47, 18.82, 7.15], [10.58, 18.79, 7.28], [12.56, 17.99, 8.25], [12.52, 15.64, 8.3], [8.66, 15.64, 8.32], [8.64, 17.99, 8.36], [10.61, 12.49, 9.33], [6.72, 12.54, 9.34], [10.6, 14.84, 9.4], [6.73, 14.9, 9.45], [8.66, 11.72, 10.37], [4.81, 11.69, 10.42], [12.57, 18.77, 10.45], [8.64, 18.77, 10.61], [10.63, 15.62, 11.62], [6.71, 15.73, 11.68], [10.67, 17.97, 11.57], [14.41, 18.03, 11.74], [8.65, 12.63, 12.49], [12.52, 12.34, 12.65], [8.66, 14.94, 12.69], [12.53, 14.74, 12.73], [6.81, 11.88, 13.73], [10.48, 11.87, 13.74], [7.4, 9.58, 13.92], [9.86, 9.59, 13.92], [8.66, 14.93, 15.05], [12.48, 14.77, 15.06], [10.52, 13.51, 15.47], [6.78, 13.52, 15.48], [10.59, 18.33, 16.16], [14.33, 18.09, 16.04], [8.64, 16.92, 16.37], [12.42, 16.75, 16.31], [10.51, 12.6, 17.63], [6.8, 12.6, 17.63], [9.87, 10.3, 17.68], [7.41, 10.29, 17.68], [8.66, 15.94, 18.61], [12.47, 15.8, 18.57], [12.47, 13.39, 18.7], [8.66, 13.55, 18.72], [14.38, 16.58, 19.75], [10.6, 16.59, 19.78], [10.5, 9.5, 19.82], [6.82, 9.51, 19.84], [4.8, 10.27, 20.87], [12.49, 12.66, 20.94], [8.66, 12.7, 20.94], [8.67, 10.32, 21.04], [6.73, 15.79, 21.97], [10.58, 15.8, 22.0], [6.72, 13.43, 22.05], [10.58, 13.44, 22.07], [8.64, 16.57, 23.08], [12.52, 16.58, 23.1], [4.79, 9.49, 23.13], [8.68, 9.51, 23.24], [6.71, 10.29, 24.25], [6.73, 12.64, 24.26], [10.58, 12.65, 24.29], [10.6, 10.3, 24.36], [8.64, 15.76, 25.29], [12.52, 15.77, 25.3], [8.64, 13.4, 25.4], [12.52, 13.4, 25.41], [10.58, 16.57, 26.32], [14.44, 16.61, 26.37], [6.72, 9.48, 26.46], [10.59, 9.52, 26.62], [8.63, 12.58, 27.64], [12.54, 12.58, 27.65], [8.58, 10.22, 27.71], [4.88, 10.22, 27.74], [10.58, 15.68, 28.44], [6.74, 15.87, 28.55], [10.58, 13.36, 28.66], [6.74, 13.51, 28.68], [12.43, 16.43, 29.67], [8.74, 16.43, 29.67], [11.82, 18.72, 29.87], [9.36, 18.72, 29.88], [2.88, 0.6, 14.76]]}, "run_times": ["search for forms and paths on the learned potential PET-MAD, 4 runs (217 to 225 atoms): 42 to 16,065 s each on 16 vCPUs (AMD EPYC, AMD EPYC 9755, Intel Xeon).", "r²SCAN relaxations of forms, paths and saddles in the DFT code, 36 runs (225 atoms): 21 to 454 s each on one H100.", "search for forms and paths on the learned potential PET-MAD, 28 runs (217 to 225 atoms): 3 to 4,141 s each on 8 vCPUs (AMD EPYC, AMD EPYC 9755, Intel Xeon).", "force constants on the learned potential PET-MAD, from which DFT's optimiser starts, 13 runs (225 atoms): 73 to 472 s each on 8 vCPUs (AMD EPYC, AMD EPYC 9755, Intel Xeon).", "r²SCAN single point, with a search for lower electronic states, in the DFT code, 25 runs (217 to 225 atoms): 17 to 58 s each on one H100.", "HSE06 stresses of the perfect crystal, for its lattice, in the DFT code (2 atoms): 7 s on 16 vCPUs (AMD EPYC).", "HSE06 single point, with a search for lower electronic states, in the DFT code, 5 runs (217 to 225 atoms): 47 to 92 s each on one H100.", "r²SCAN electronic permittivity of the perfect crystal (2 atoms): 3 s on 16 vCPUs (AMD EPYC).", "DD-PBE0 stresses of the perfect crystal, for its lattice, in the DFT code (2 atoms): 12 s on 16 vCPUs (AMD EPYC).", "DD-PBE0 single point, with a search for lower electronic states, in the DFT code, 5 runs (217 to 225 atoms): 56 to 102 s each on one H100.", "PBEsol stresses of the perfect crystal, for its lattice, in the DFT code (2 atoms): 3 s on 16 vCPUs (AMD EPYC).", "PBEsol single point, with a search for lower electronic states, in the DFT code, 6 runs (216 to 225 atoms): 14 to 23 s each on one H100.", "r²SCAN single point, with a search for lower electronic states, in the DFT code (224 atoms): 543 s on 16 vCPUs (Intel Xeon 6975P-C).", "HSE06 single point, with a search for lower electronic states, in the DFT code (224 atoms): 2,286 s on 32 vCPUs (AMD EPYC 9755).", "DD-PBE0 single point, with a search for lower electronic states, in the DFT code (224 atoms): 2,691 s on 32 vCPUs (AMD EPYC 9755).", "PBEsol single point, with a search for lower electronic states, in the DFT code (224 atoms): 382 s on 16 vCPUs (AMD EPYC 9755).", "r²SCAN band edges of the perfect crystal (2 atoms): 3 s on 16 vCPUs (AMD EPYC).", "HSE06 band edges of the perfect crystal (2 atoms): 4 s on 16 vCPUs (AMD EPYC).", "DD-PBE0 band edges of the perfect crystal (2 atoms): 6 s on 16 vCPUs (AMD EPYC).", "PBEsol band edges of the perfect crystal (2 atoms): 3 s on 16 vCPUs (AMD EPYC).", "r²SCAN relaxations of forms, paths and saddles in the DFT code, 6 runs (217 atoms): 401 to 16,465 s each on 16 vCPUs (AMD EPYC 9755, Intel Xeon 6975P-C, Intel Xeon Platinum 8488C).", "r²SCAN relaxations of forms, paths and saddles in the DFT code (217 atoms): 8,094 s on 32 vCPUs (AMD EPYC 9755).", "r²SCAN single point, with a search for lower electronic states, in the DFT code (216 atoms): 17 s on one H200.", "HSE06 single point, with a search for lower electronic states, in the DFT code (216 atoms): 42 s on one H200.", "DD-PBE0 single point, with a search for lower electronic states, in the DFT code (216 atoms): 54 s on one H200."]}